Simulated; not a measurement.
{"formula": "HfFeCo2B", "space_group": "P4/mmm", "property": "magnetic moments under pressure", "method": {"name": "r²SCAN, from cells of slightly less and more volume with the shape and atoms relaxed, at 0 K", "program": "dft", "known_error": "In our tests of r²SCAN on three strongly magnetic metals, the net moment's fall with pressure was within 12% of the measured one in two of them, but three times too small in YFe₂, and in 29 crystals whose d ln m/d ln V was 1 or more, another meta-GGA found no magnetic order in half, and typically differed by a factor of two in the rest."}, "notes": ["The values leave out spin–orbit coupling.", "The remaining notes are on the crystal's structure and ground state.", "r²SCAN puts the magnetic metals Cr, Fe and Co too low in energy beside many of their compounds, so one that has been made can seem unstable, most of all where that element is among its competing phases.", "r²SCAN can give a metal moments that are too large, or that the real one lacks, and can choose the wrong order."], "caution": "Some of these results are doubtful; see the notes after them.", "structure": {"cell": {"a": 3.825, "c": 3.877}, "sites": [["Hf", "1a", 0, 0, 0], ["Fe", "1c", 0.5, 0.5, 0], ["Co", "2e", 0, 0.5, 0.5], ["B", "1d", 0.5, 0.5, 0.5]], "relaxed_in": "r²SCAN", "starting_structure": "a calculated one from the Alexandria database"}, "values": {"log_moment_slope_with_log_volume": 7.69, "hydrostatic_bulk_modulus_GPa": 181}, "ground_state": {"method": "r²SCAN", "program": "dft", "energy_above_hull_meV_per_atom": 269, "magnetic_order": "ferromagnetic", "kind_of_order_is_decided_in_this_method": false}, "notes_on_the_results": {"notes": ["With 0.5% less and more volume (steps of 0.005 in ln V), and the shape and atoms relaxed, in the same magnetic order, the pressure changes by +0.869 and −0.941 GPa, which is a bulk modulus of 181 GPa. Each 1% of volume changes a by 0.40% and c by 0.20%.", "The integral of the spin density's size, which is 0.55 μB per atom, changes by −4.50% when squeezed and by +3.20% when stretched, so d ln m/d ln V is 7.69. The net moment changes by −0.0778 and +0.0533 μB per formula unit.", "The usual steps of 2%, with a looser tolerance on the forces, were set aside, since their modulus differed from the one that their energies imply. The cause may be numerical, but these results may also hold only for small changes of volume.", "Its elastic constants didn't settle whether the structure is mechanically stable, and these results are for it with its symmetry kept.", "The three cells that give the values were all relaxed in the DFT code. The run times, inputs and messages also cover those of the larger steps.", "The remaining notes are on the crystal's structure and ground state.", "The magnetic order is undecided, since the lowest states are too close to rank with confidence."]}, "run_times": {"this_property": ["r²SCAN relaxation in a fixed cell, 7 runs (5 atoms, 1,458 k-points, spin-polarised, 1 step): 7 to 12 s each on 16 vCPUs, summing to 67 s.", "r²SCAN relaxation in a fixed cell, 5 runs (5 atoms, 1,458 k-points, spin-polarised, 1 step): 24 to 34 s each on 4 vCPUs (Intel Xeon), summing to 2.5 min.", "Together these used 28 vCPU-minutes."]}}